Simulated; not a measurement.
{"formula": "La6Ru2Zn", "space_group": "C2/m", "property": "orbital make-up of the electronic states", "method": {"name": "r²SCAN, with Löwdin's projections of the states", "program": "our DFT code", "known_error": "In our tests on 61 crystals, our DFT code and VASP agreed within 0.05 eV on a centre and 1 point on a share nine times in ten, but another choice of orbitals often changes a share by 10 to 60% of itself, and typically moves a centre by 0.1 eV, or by 0.3 for an early metal's d and 0.7 for a metal's p."}, "notes": ["Our DFT code projects the states on free atoms' orbitals, made orthogonal by Löwdin's method, and our own script averages over energy, so counts and shares are approximate.", "A shell's centre is the mean energy of the middle 80% of its filled states, over all its element's atoms, and its marks are the means around their 10% and 90% points. Its count includes its share of the bonds, so a formally empty shell has one too.", "In our tests against measurement (in arXiv:1505.05245 and arXiv:2007.11150), r²SCAN put the d states of Zn and Cd 1.6 to 3.2 eV too high.", "Energies are from the Fermi level, and states are counted down to −12 eV, or −17 for La 5d and Zn 3d. A shell may have gaps between its marks, so its centre is a mean and needn't be a level. Weight in a distant band can pull a mark far out, and the centre too.", "Densities of states are of both spins, and are converged to about 5%, except beside narrow peaks and in dips. Those at the Fermi level are averaged over about 0.1 eV, so beside a steep edge they take in its tail.", "The rest of the states lies in shells that aren't named, such as most elements' outer s, or in no orbital, as between the atoms. Most metals' empty p shells aren't projected on, so their neighbours' counts and shares take in part of that weight.", "The d shell of La is wide enough to take in part of the neighbours' states, so its weight in the filled states and at the Fermi level can be too high.", "The f shell of La is empty in the free atom, so its count is mixed in from other states, and its weight in the filled states and at the Fermi level depends much on the projection."], "values": {"filled_shells": {"La 5d": {"electrons_per_atom": 2.3, "centre_eV": -1.47, "lower_mark_eV": -3.1, "upper_mark_eV": -0.2}, "La 4f": {"electrons_per_atom": 0.2, "centre_eV": -1.46, "lower_mark_eV": -2.7, "upper_mark_eV": -0.2}, "Ru 4d": {"electrons_per_atom": 7.3, "centre_eV": -2.12, "lower_mark_eV": -2.9, "upper_mark_eV": -1.2}, "Zn 3d": {"electrons_per_atom": 9.9, "centre_eV": -7.07, "lower_mark_eV": -7.1, "upper_mark_eV": -7.0}}, "states_at_the_fermi_level_per_eV_per_atom": 0.89, "mean_states_per_eV_per_atom_in_ranges_from_the_fermi_level": {"−1.5 to 0 eV": 0.91, "−0.3 to 0 eV": 1.06, "0 to 0.3 eV": 0.87, "0 to 1.5 eV": 1.22}, "shares_at_the_fermi_level_percent": {"La 5d": 67, "Ru 4d": 10, "La 4f": 6, "the rest": 17}, "states_at_the_fermi_level_per_eV_per_atom_of_its_element": {"La 5d": 0.89, "La 4f": 0.083, "Ru 4d": 0.4, "Zn 3d": 0.011}}, "structure": {"cell": {"a": 6.526, "b": 10.672, "c": 7.644, "beta": 96.59}, "sites": [["La", "4i", 0.2287, 0, 0.8847], ["La", "8j", 0.19, 0.3169, 0.7107], ["Ru", "4g", 0, 0.2455, 0], ["Zn", "2c", 0, 0, 0.5]], "relaxed_in": "r²SCAN", "starting_structure": "a calculated one from the Alexandria database"}, "ground_state": {"method": "r²SCAN", "program": "our DFT code", "energy_above_hull_meV_per_atom": 87, "magnetic_order": "none"}, "notes_on_the_results": {"notes": ["Within 1.5 eV of the Fermi level the density of states, per eV and atom and averaged over about 0.1 eV, is highest (1.69) at +1.40 eV. Within 1.5 eV of the Fermi level it is lowest (0.70) at the lower end of that range."]}, "run_times": {"this_property": ["Our DFT code, r²SCAN single point with density of states (9 atoms, 245 k-points, 1,296-point k-mesh for the density of states): 53 s on 16 vCPUs (Intel Xeon)."]}}